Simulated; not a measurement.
{"formula": "Cr3C2", "space_group": "Cmcm", "property": "orbital make-up of the electronic states", "method": {"name": "r²SCAN, with Löwdin's projections of the states", "program": "our DFT code", "known_error": "In our tests on 61 crystals, our DFT code and VASP agreed within 0.05 eV on a centre and 1 point on a share nine times in ten, but another choice of orbitals often changes a share by 10 to 60% of itself, and typically moves a centre by 0.1 eV, or by 0.3 for an early metal's d and 0.7 for a metal's p."}, "notes": ["Our DFT code projects the states on free atoms' orbitals, made orthogonal by Löwdin's method, and our own script averages over energy, so counts and shares are approximate.", "A shell's centre is the mean energy of the middle 80% of its filled states, over all its element's atoms, and its marks are the means around their 10% and 90% points. Its count includes its share of the bonds, so a formally empty shell has one too.", "Energies are from the Fermi level, and states are counted down to −17 eV. A shell may have gaps between its marks, so its centre is a mean and needn't be a level. Weight in a distant band can pull a mark far out, and the centre too.", "Densities of states are of both spins, and are converged to about 5%, except beside narrow peaks and in dips. Those at the Fermi level are averaged over about 0.1 eV, so beside a steep edge they take in its tail.", "The rest of the states lies in shells that aren't named, such as most elements' outer s, or in no orbital, as between the atoms. Most metals' empty p shells aren't projected on, so their neighbours' counts and shares take in part of that weight.", "The remaining notes are on the crystal's structure and ground state.", "A real form can lie above another if it is made at high pressure or temperature. DFT can also misrank two forms, as r²SCAN puts rutile above anatase, and hcp Co above bcc.", "r²SCAN puts the magnetic metals Cr, Fe and Co too low in energy beside many of their compounds, so one that has been made can seem unstable, most of all where that element is among its competing phases.", "r²SCAN can give a metal moments that are too large, or that the real one lacks, and can choose the wrong order."], "structure": {"cell": {"a": 2.823, "b": 9.227, "c": 7.023}, "sites": [["Cr", "4c", 0, 0.102, 0.25], ["Cr", "8f", 0, 0.36, 0.0694], ["C", "4a", 0, 0, 0], ["C", "4c", 0, 0.7458, 0.25]], "relaxed_in": "r²SCAN", "starting_structure": "a calculated one from the Materials Project"}, "values": {"filled_shells": {"Cr 3d": {"electrons_per_atom": 5.0, "centre_eV": -2.94, "lower_mark_eV": -7.2, "upper_mark_eV": -0.6}, "C 2p": {"electrons_per_atom": 3.3, "centre_eV": -5.03, "lower_mark_eV": -6.9, "upper_mark_eV": -2.8}}, "states_at_the_fermi_level_per_eV_per_atom": 0.4, "mean_states_per_eV_per_atom_in_ranges_from_the_fermi_level": {"−1.5 to 0 eV": 0.58, "−0.3 to 0 eV": 0.51, "0 to 0.3 eV": 0.46, "0 to 1.5 eV": 0.82}, "shares_at_the_fermi_level_percent": {"Cr 3d": 91, "C 2p": 6, "the rest": 3}, "states_at_the_fermi_level_per_eV_per_atom_of_its_element": {"Cr 3d": 0.6, "C 2p": 0.057}}, "ground_state": {"method": "r²SCAN", "program": "our DFT code", "energy_above_hull_meV_per_atom": 26, "magnetic_order": "antiferromagnetic"}, "notes_on_the_results": {"notes": ["Within 1.5 eV of the Fermi level the density of states, per eV and atom and averaged over about 0.1 eV, is highest (1.11) at +1.00 eV. Within 1.5 eV of the Fermi level it is lowest (0.40) at the Fermi level.", "The remaining notes are on the crystal's structure and ground state.", "The crystal lies 26 meV per atom above another structure of this formula, a measured one (COD 9009906) in space group Pnma."]}, "run_times": {"this_property": ["Our DFT code, r²SCAN single point with density of states (20 atoms, 260 k-points, 1,610-point k-mesh for the density of states, spin-polarised): 95 s on 16 vCPUs (Intel Xeon)."]}}